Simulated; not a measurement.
{"formula": "V6WMn2", "space_group": "C2/m", "property": "optical response and colour of a metal", "method": {"name": "r²SCAN", "program": "dft", "known_error": "In our tests on 21 metals, its reflectance near 633 nm missed the measured one by 4 percentage points in the median, but by 19 to 28 in copper, TiN and AuAl₂, and in an earlier test by 38 in VN."}, "notes": ["The spectrum is that of independent particles, without local fields or spin–orbit coupling. The free electrons' damping isn't calculated, but taken as 0.1 eV. The transitions between bands are smeared by 0.1 eV, and their lifetimes, which would smooth peaks and dips, are left out.", "A reflectance is a flat surface's at normal incidence, and the colour is that of its mirror reflection in daylight. They and ε are means over polarisations. The film is free-standing and has that mean ε, and the sunlight is AM1.5G. The sphere is far smaller than the wavelength, and a value for a range is a mean over photon energy. The dip is the lowest clear local minimum from 390 to 750 nm, and its place is only rough.", "The lowest plasmon is taken as the first energy at which ε₁ rises through zero with an ε₂ under 2, or under 5 if that zero is sharp. The strongest peak of energy loss can lie far higher. Over 8 eV ε₁ often grazes zero, so the plasmon can be many eV wide, and another zero could have counted. Its energy hasn't been tested against measurement."], "values": {"unscreened_plasma_energy_of_free_electrons_eV": 5.05, "least_unscreened_plasma_energy_over_polarisations_eV": 4.54, "polarisation_of_plasmon_and_onset": "in the direction in which the crystal conducts best", "lowest_plasmon_eV": 11.14, "interband_onset_eV": null, "reflectance_percent": {"450 nm": 58, "550 nm": 61, "633 nm": 60, "650 nm": 61}, "permittivity_at_633_nm": {"ε1": 1.1, "ε2": 32}, "dip_in_reflectance": {"wavelength_nm": 420, "reflectance_percent": 56}, "interband_ε2": {"0.5 eV": 90, "0.75 eV": 51, "1 eV": 42, "1.25 eV": 42, "1.5 eV": 34, "2 eV": 32, "3 eV": 24, "5 eV": 12}, "colour_CIELAB": {"L*": 82, "a*": -1, "b*": 2, "C*": 2}, "sunlight_absorbed_by_an_opaque_piece_percent": 35, "daylight_through_a_10_nm_film_percent": 14, "width_of_hyperbolic_range_eV": 0.0, "absorption_of_a_small_sphere_in_water_um2_per_um3": {"400 to 700 nm": 9.5, "700 to 1350 nm": 3.8}, "mean_interband_ε2_from_800_to_2500_nm": 47}, "structure": {"cell": {"a": 9.366, "b": 2.932, "c": 8.872, "beta": 108.86}, "sites": [["V", "4i", 0.0061, 0, 0.3325], ["V", "4i", 0.3291, 0, 0.1158], ["V", "4i", 0.3311, 0, 0.4398], ["W", "2a", 0, 0, 0], ["Mn", "4i", 0.3311, 0, 0.7746]], "relaxed_in": "r²SCAN", "starting_structure": "a calculated one from the Alexandria database"}, "ground_state": {"method": "r²SCAN", "program": "dft", "energy_above_hull_meV_per_atom": 63, "magnetic_order": "none"}, "notes_on_the_results": {"notes": ["The free electrons' plasma energy is 5.05 eV (5.8 along b, 4.7 at 42° from a and 4.5 at 23° from c). The plasmon is given for light polarised in the direction in which the crystal conducts best. That polarisation's ε₁ first rises through zero at 2.98 eV, but with an ε₂ of 22 that is too damped to count as a plasmon. The lowest zero that is sharp, or has little loss, is the plasmon at 11.14 eV.", "For light polarised in the direction in which the crystal conducts best, the ε₂ of the transitions between bands is already over 1 at 0.3 eV, the lowest energy that is looked at, so no onset is given. A clear window, in which it stays under 1 just above the plasmon, is looked for only where the plasmon lies under 5 eV.", "At 633 nm, by axis, ε is −0.57 + 32i along b, 0.14 + 34i at 26° from a and 3.6 + 30i at 45° from c. Depending on the polarisation, the reflectance runs from 59 to 62%, a contrast of 3 points.", "The absorption of a small sphere of it in water has no strong, clear peak between 0.5 and 5 eV, but rises to 31 μm² per μm³ by 5 eV. The sphere's plasmon needs ε₁ near −3.5 and a small ε₂.", "From 1.49 eV to 2.43 eV, ε₁ is negative for one polarisation and positive for another, and that is the widest of several such stretches. But to count as hyperbolic it has to be larger in size than ε₂ in both, and no such range is 0.05 eV wide. Within that stretch it comes nearest at 2.24 eV, where ε is −2.7 + 30i along b and 2.9 + 31i at 53° from c."]}, "run_times": {"this_property": ["r²SCAN single point with independent-particle optics (9 atoms, 540 k-points, 145 bands, k·p interpolation between the k-points): 2.9 min on 4 vCPUs (AMD EPYC)."]}}